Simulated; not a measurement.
{"series": "Zn(C2H5)(dmap)* (dmap is 1-dimethylamino-2-propoxide, C5H12NO), on the clean faces of conductors", "what_changes": "the face", "about": "These values are gathered from the members' own records, and the series may have further members that aren't given here. A pair of members is compared in the methods that have both. The methods disagree on it if two put it in opposite orders, each by more than any stated margin, and it's otherwise too close to tell if one is within that margin. Signs are counted likewise. A percentage is null where the mean size is within the margin. Agreement between methods doesn't show that they're right.", "quantities": [{"quantity": "the energy of Zn(C2H5)(dmap)(g) → Zn(C2H5)(dmap)*, in eV", "methods_and_checks": ["Plane-wave PAW DFT. rev-vdW-DF2 made the structures and vibrations, from starts that learned potentials proposed, and r²SCAN+rVV10, optB88-vdW and RPBE are single points on those structures. optB88-vdW is close kin to rev-vdW-DF2, so their agreement shows little, and RPBE has no dispersion, so it binds large fragments too weakly. A star marks what is adsorbed. Each fragment is alone in its cell on a clean face, where a film that grows is crowded and rough. Energies are electronic, with no zero-point energy unless they say so. Against 9 binding energies of H, O and small molecules on Ru, Rh and Ir, derived from measurements, the mean absolute error was 0.33 eV (29% of the mean size) in rev-vdW-DF2, 0.49 (43%) in r²SCAN+rVV10, 0.33 (29%) in optB88-vdW and 0.29 (25%) in RPBE. In rev-vdW-DF2, all of them were too strong. RPBE's error is mostly that of NH₃ and two alkanes, which it binds too weakly or not at all. In rev-vdW-DF2, 7 differences between them of over 0.2 eV (0.61 on average) were 25% off, and 100% had the right sign. So rev-vdW-DF2 missed our pass mark (0.2 eV and 25%, with differences under 50% off and 85% right in sign). Trends between faces are barely tested. No measured case had a halogen, a precursor or a large ligand, or was on Mo or a compound. In all 26 whole reactions that were checked against tabulated enthalpies (of metal halides, carbonyls and RuO₄), all four methods put the way from the gaseous precursor to the film too far uphill, by a mean 1.6 to 1.9 eV a molecule (47% to 57% of the mean size). Their spread doesn't show this error, and how it's shared among the steps is unknown."], "members": [{"member": "Cu(111)", "rev-vdW-DF2": -1.51, "r²SCAN+rVV10": -1.98, "optB88-vdW": -1.69, "RPBE": 0.15}, {"member": "Ni(111)", "rev-vdW-DF2": -2.31, "r²SCAN+rVV10": -2.83, "optB88-vdW": -2.45, "RPBE": -0.32}], "agreement": {"margin": 0.05, "all methods but RPBE": {"on_each_member's_sign": {"agree": 2, "disagree": 0}, "on_each_pair's_order": {"agree": 1, "disagree": 0}}, "all methods": {"on_each_member's_sign": {"agree": 1, "disagree": 1}, "on_each_pair's_order": {"agree": 1, "disagree": 0}}, "r²SCAN+rVV10 against rev-vdW-DF2": {"on_each_member's_sign": {"agree": 2, "disagree": 0}, "on_each_pair's_order": {"agree": 1, "disagree": 0}, "mean_difference": -0.495, "mean_absolute_difference_as_percent_of_the_mean_size": 25.9, "mean_absolute_difference_in_changes_between_members_as_percent_of_their_mean_size": 6.3}, "optB88-vdW against rev-vdW-DF2": {"on_each_member's_sign": {"agree": 2, "disagree": 0}, "on_each_pair's_order": {"agree": 1, "disagree": 0}, "mean_difference": -0.16, "mean_absolute_difference_as_percent_of_the_mean_size": 8.4, "mean_absolute_difference_in_changes_between_members_as_percent_of_their_mean_size": 5.0}, "RPBE against rev-vdW-DF2": {"on_each_member's_sign": {"agree": 1, "disagree": 1}, "on_each_pair's_order": {"agree": 1, "disagree": 0}, "mean_difference": 1.82, "mean_absolute_difference_as_percent_of_the_mean_size": 95.5, "mean_absolute_difference_in_changes_between_members_as_percent_of_their_mean_size": 41.3}}}]}